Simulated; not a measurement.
{"formula": "CuCoO2", "space_group": "R-3m", "property": "Bader charges", "method": {"name": "r²SCAN+U (U = 2.3 eV on Co), with Bader's analysis of the density", "program": "our DFT code", "known_error": "In our tests on over 100 crystals, our DFT code's and VASP's mean charges of an element differed by 0.01 e in the median, and by about 0.3 e at most, in perchlorates, where our DFT code's match a calculation with all the electrons."}, "notes": ["A Bader charge is not an oxidation state: in a salt it's usually smaller, and in an alloy it also counts how the atoms share the space.", "Our own script averages the atoms' charges, and gives any maximum of the density on a bond between two like atoms of a non-metal or metalloid to those atoms.", "The remaining notes are on the crystal's structure and ground state.", "r²SCAN+U puts Cu's and Ag's filled d levels too high, so such a compound's gap is typically 0.8 to 1.5 eV too narrow, and can close."], "caution": "The crystal's structure or ground state is in some doubt; see the notes after the results.", "values": {"mean_charges_e": {"Cu": 0.61, "Co": 1.5, "O": -1.05}, "mean_basin_volumes_Å3": {"Cu": 13.0, "Co": 7.1, "O": 9.6}}, "structure": {"cell": {"a": 2.837, "c": 16.889}, "sites": [["Cu", "3a", 0, 0, 0], ["Co", "3b", 0, 0, 0.5], ["O", "6c", 0, 0, 0.1088]], "relaxed_in": "r²SCAN+U (U = 2.3 eV on Co)", "starting_structure": "a calculated one from the Materials Project"}, "ground_state": {"method": "r²SCAN+U", "program": "our DFT code", "energy_above_hull_meV_per_atom": 0, "magnetic_order": "none"}, "notes_on_the_results": {"notes": ["The remaining notes are on the crystal's structure and ground state.", "One compound that might be among its lowest competing phases, Cu₅Co₁₉O₃₂ (structure by analogy, space group R3m, with 56 atoms in its primitive cell), went uncalculated, so the energy above the hull may be too low."]}, "run_times": {"this_property": ["Our DFT code, r²SCAN+U single point with Bader charges (4 atoms, 1,323 k-points): 16 s on 4 vCPUs (Intel Xeon)."]}}